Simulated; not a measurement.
{"material": "Ir(001) on VN(110) (rock salt structure)", "family": "metal films on conducting carbides and nitrides", "design": {"metal": "Ir(001)", "substrate": "VN(110)"}, "interface": "Ir(001) on VN(110) (rock salt structure)", "metal_structure": "fcc", "model": "A clean film on a clean face, at 0 K. It is strained to a common cell with at least six of its atoms to a layer, and never to a smaller one or a multiple of that, even where the two lattices match, so it usually meets the face at many different sites. The work of adhesion is the work to part them, or twice the metal's surface energy if that is less. The contact angle follows from it by the Young–Dupré equation.", "method": "r²SCAN+rVV10 with PAW at 450 eV, in the DFT code. The learned potential PET-MAD searched for the face's reconstruction and the film's placing, and DFT relaxed the lowest that it found, with the ceramic's lower half held and the film's outer layers rigid. There is no dipole correction. Each material's crystal and surface energy, and an insulator's band edges, were calculated once beforehand, and aren't among this design's timed runs.", "check_against_measurements": {"summary": "The work of adhesion was compared with published wetting, mostly read at second hand (Samsonov 1980, Xiao 1996, Nicholas 1998, Frage 2002, and others). Nearly all is of liquid drops, whose works were divided by 0.78, the median ratio of the liquids' measured tensions to the calculated surface energies. Only six pairs on these crystals were scored, too few for a verdict. Changes between Ag, Cu, Co and Ni on TiN were 0.89 J/m² off, against 1.68 for predicting none. The one change of substrate was 2.7 J/m² off, against a single doubtful angle for Co on ZrN, so the least change is supported only for a change of metal. On TiN and TiC, Ag, Cu, Co and Sn came out 0.5 to 1.2 J/m² too high. Pairs that reacted in the laboratory or were disputed were left out, though some are allowed here, such as Co on TiC. The angle was not scored, and the height is unchecked. Those six are all on the rock salt structure. Two that were found later, Cu on Mo₂C and Ag on Ti₂SnC, were missed by 0.1 and 0.2 J/m². The second was calculated to wet fully, so its value is just twice silver's surface energy. The other structures are unchecked, as are films of Sb, Bi and compounds.", "properties": {"work of adhesion": {"bar": "missed, with an error in a change of 1.30 J/m² where at most 0.45 was allowed, on 4 independent changes where 8 were needed", "least_change_taken_as_resolved": "1.5 J/m²"}}}, "work_of_adhesion_J_per_m2": 4.11, "work_to_part_J_per_m2": 4.11, "work_to_part_before_sides_relax_J_per_m2": 5.17, "work_to_part_by_PET_MAD_J_per_m2": 3.32, "contact_angle_degrees": 81, "metal_surface_energy_J_per_m2": 3.55, "ceramic_surface_energy_mean_of_both_faces_J_per_m2": 2.5, "first_layer_above_highest_ceramic_atom_angstrom": 1.89, "first_layer_to_nearest_ceramic_atom": {"Ir–V": {"least_angstrom": 2.37, "mean_angstrom": 2.58}, "Ir–N": {"least_angstrom": 2.05, "mean_angstrom": 2.45}}, "area_angstrom2": 71.1, "film_principal_strains": [0.0126, -0.0453], "angle_as_laid_between_film_shortest_in_plane_bond_and_face_shortest_repeat_degrees": 27.9, "k_mesh": [4, 2, 1], "structure_relaxed_by_PET_MAD": {"cell_angstrom": [[5.788, 0.0, 0.0], [0.0, 12.278, 0.0], [0.0, 0.0, 26.157]], "elements": ["V", "V", "V", "V", "V", "V", "N", "N", "N", "N", "N", "N", "V", "V", "V", "V", "V", "V", "N", "N", "N", "N", "N", "N", "V", "V", "V", "V", "V", "V", "N", "N", "N", "N", "N", "N", "V", "V", "V", "V", "V", "V", "N", "N", "N", "N", "N", "N", "V", "V", "V", "V", "V", "V", "N", "N", "N", "N", "N", "N", "V", "V", "V", "V", "V", "V", "N", "N", "N", "N", "N", "N", "Ir", "Ir", "Ir", "Ir", "Ir", "Ir", "Ir", "Ir", "Ir", "Ir", "Ir", "Ir", "Ir", "Ir", "Ir", "Ir", "Ir", "Ir", "Ir", "Ir", "Ir", "Ir", "Ir", "Ir", "Ir", "Ir", "Ir", "Ir", "Ir", "Ir", "Ir", "Ir", "Ir", "Ir", "Ir", "Ir", "Ir", "Ir", "Ir", "Ir"], "positions_angstrom": [[1.451, 2.047, 5.753], [1.451, 6.14, 5.753], [1.451, 10.233, 5.753], [4.345, 2.047, 5.753], [4.345, 6.14, 5.753], [4.345, 10.233, 5.753], [1.452, 0.001, 5.5], [1.452, 4.094, 5.5], [1.452, 8.187, 5.5], [4.346, 0.001, 5.5], [4.346, 4.094, 5.5], [4.346, 8.187, 5.5], [0.008, 12.275, 6.801], [0.008, 4.089, 6.801], [0.008, 8.182, 6.801], [2.902, 12.275, 6.801], [2.902, 4.089, 6.801], [2.902, 8.182, 6.801], [0.003, 2.043, 6.971], [0.003, 6.136, 6.971], [0.003, 10.228, 6.971], [2.897, 2.043, 6.971], [2.897, 6.136, 6.971], [2.897, 10.228, 6.971], [1.447, 2.046, 8.432], [1.447, 6.139, 8.432], [1.447, 10.232, 8.432], [4.341, 2.046, 8.432], [4.341, 6.139, 8.432], [4.341, 10.232, 8.432], [1.447, 0.0, 8.432], [1.447, 4.093, 8.432], [1.447, 8.185, 8.432], [4.341, 0.0, 8.432], [4.341, 4.093, 8.432], [4.341, 8.185, 8.432], [-0.072, 0.13, 9.81], [0.051, 4.281, 9.821], [0.077, 8.291, 9.939], [2.996, 0.092, 9.913], [2.806, 4.266, 9.884], [2.783, 8.351, 9.876], [0.059, 2.136, 9.836], [-0.038, 6.236, 9.91], [0.018, 10.317, 9.874], [2.846, 2.142, 9.832], [2.888, 6.256, 9.868], [2.949, 10.308, 9.884], [1.526, 2.055, 11.45], [1.508, 6.107, 11.371], [1.455, 10.22, 11.336], [4.352, 1.965, 11.11], [4.107, 6.128, 11.481], [4.641, 10.227, 11.522], [1.528, 12.31, 11.332], [1.372, 4.101, 11.373], [1.462, 8.189, 11.436], [4.425, 12.258, 11.37], [4.307, 4.122, 11.283], [4.344, 8.225, 11.407], [5.9, 0.163, 12.67], [5.699, 4.116, 12.748], [5.782, 8.009, 12.844], [2.967, 0.086, 12.753], [2.856, 4.119, 12.641], [2.927, 8.465, 12.796], [5.7, 2.069, 12.613], [5.69, 6.091, 12.727], [5.985, 10.226, 12.85], [3.031, 2.115, 12.626], [2.733, 6.2, 12.862], [3.025, 10.359, 12.733], [3.212, 4.549, 14.971], [0.867, 3.371, 14.933], [4.348, 2.13, 14.216], [2.097, 7.02, 14.688], [5.532, 5.828, 14.762], [3.158, 10.692, 14.77], [0.799, 9.507, 14.705], [4.342, 8.256, 14.946], [2.029, 13.148, 14.935], [5.475, 11.973, 14.969], [4.936, 3.996, 16.834], [2.669, 2.689, 16.755], [0.223, 1.551, 16.758], [3.776, 6.445, 16.793], [1.458, 5.188, 16.804], [4.904, 10.072, 16.791], [2.557, 8.898, 16.784], [0.338, 7.619, 16.776], [3.744, 12.521, 16.831], [1.435, 11.331, 16.808], [3.183, 4.576, 18.74], [0.867, 3.348, 18.74], [4.34, 2.121, 18.74], [2.025, 7.032, 18.74], [5.498, 5.804, 18.74], [3.183, 10.715, 18.74], [0.867, 9.488, 18.74], [4.34, 8.26, 18.74], [2.025, 13.171, 18.74], [5.498, 11.943, 18.74], [4.919, 3.962, 20.657], [2.604, 2.735, 20.657], [0.289, 1.507, 20.657], [3.761, 6.418, 20.657], [1.446, 5.19, 20.657], [4.919, 10.102, 20.657], [2.604, 8.874, 20.657], [0.289, 7.646, 20.657], [3.761, 12.557, 20.657], [1.446, 11.329, 20.657]]}, "structure_relaxed_by_DFT": {"cell_angstrom": [[5.788, 0.0, 0.0], [0.0, 12.278, 0.0], [0.0, 0.0, 26.157]], "elements": ["V", "V", "V", "V", "V", "V", "N", "N", "N", "N", "N", "N", "V", "V", "V", "V", "V", "V", "N", "N", "N", "N", "N", "N", "V", "V", "V", "V", "V", "V", "N", "N", "N", "N", "N", "N", "V", "V", "V", "V", "V", "V", "N", "N", "N", "N", "N", "N", "V", "V", "V", "V", "V", "V", "N", "N", "N", "N", "N", "N", "V", "V", "V", "V", "V", "V", "N", "N", "N", "N", "N", "N", "Ir", "Ir", "Ir", "Ir", "Ir", "Ir", "Ir", "Ir", "Ir", "Ir", "Ir", "Ir", "Ir", "Ir", "Ir", "Ir", "Ir", "Ir", "Ir", "Ir", "Ir", "Ir", "Ir", "Ir", "Ir", "Ir", "Ir", "Ir", "Ir", "Ir", "Ir", "Ir", "Ir", "Ir", "Ir", "Ir", "Ir", "Ir", "Ir", "Ir"], "positions_angstrom": [[1.451, 2.047, 5.753], [1.451, 6.14, 5.753], [1.451, 10.233, 5.753], [4.345, 2.047, 5.753], [4.345, 6.14, 5.753], [4.345, 10.233, 5.753], [1.452, 0.001, 5.5], [1.452, 4.094, 5.5], [1.452, 8.187, 5.5], [4.346, 0.001, 5.5], [4.346, 4.094, 5.5], [4.346, 8.187, 5.5], [0.008, 12.275, 6.801], [0.008, 4.089, 6.801], [0.008, 8.182, 6.801], [2.902, 12.275, 6.801], [2.902, 4.089, 6.801], [2.902, 8.182, 6.801], [0.003, 2.043, 6.971], [0.003, 6.136, 6.971], [0.003, 10.228, 6.971], [2.897, 2.043, 6.971], [2.897, 6.136, 6.971], [2.897, 10.228, 6.971], [1.447, 2.046, 8.432], [1.447, 6.139, 8.432], [1.447, 10.232, 8.432], [4.341, 2.046, 8.432], [4.341, 6.139, 8.432], [4.341, 10.232, 8.432], [1.447, 0.0, 8.432], [1.447, 4.093, 8.432], [1.447, 8.185, 8.432], [4.341, 0.0, 8.432], [4.341, 4.093, 8.432], [4.341, 8.185, 8.432], [-0.058, 0.153, 9.798], [-0.048, 4.29, 9.8], [0.036, 8.259, 9.966], [2.986, -0.01, 9.892], [2.915, 4.247, 9.83], [2.858, 8.328, 9.815], [0.058, 2.151, 9.836], [-0.022, 6.233, 9.908], [0.025, 10.311, 9.842], [2.849, 2.098, 9.818], [2.872, 6.247, 9.859], [2.935, 10.282, 9.903], [1.456, 2.081, 11.447], [1.516, 6.061, 11.386], [1.424, 10.337, 11.36], [4.347, 1.957, 11.106], [4.07, 6.16, 11.467], [4.666, 10.194, 11.481], [1.507, 12.34, 11.294], [1.39, 4.08, 11.293], [1.468, 8.209, 11.382], [4.419, 12.232, 11.328], [4.304, 4.117, 11.283], [4.341, 8.204, 11.404], [5.859, 0.208, 12.625], [5.745, 4.114, 12.663], [5.814, 7.95, 12.768], [2.934, 0.086, 12.677], [2.856, 3.995, 12.603], [2.887, 8.501, 12.718], [5.651, 2.087, 12.659], [5.68, 6.064, 12.724], [5.998, 10.229, 12.844], [3.051, 2.076, 12.644], [2.728, 6.165, 12.867], [3.046, 10.37, 12.724], [3.201, 4.576, 14.886], [0.875, 3.38, 14.87], [4.337, 2.13, 14.32], [2.087, 7.042, 14.632], [5.53, 5.83, 14.753], [3.159, 10.682, 14.742], [0.809, 9.479, 14.659], [4.341, 8.254, 14.895], [2.016, 13.128, 14.875], [5.479, 11.942, 14.899], [4.924, 4.004, 16.754], [2.669, 2.691, 16.67], [0.228, 1.546, 16.679], [3.766, 6.448, 16.732], [1.464, 5.174, 16.742], [4.916, 10.063, 16.731], [2.57, 8.893, 16.718], [0.328, 7.617, 16.713], [3.755, 12.511, 16.757], [1.432, 11.333, 16.744], [3.184, 4.574, 18.672], [0.868, 3.346, 18.672], [4.341, 2.118, 18.672], [2.026, 7.029, 18.672], [5.499, 5.802, 18.672], [3.184, 10.713, 18.672], [0.868, 9.485, 18.672], [4.341, 8.257, 18.672], [2.026, 13.168, 18.672], [5.499, 11.941, 18.672], [4.92, 3.96, 20.589], [2.605, 2.732, 20.589], [0.29, 1.504, 20.589], [3.762, 6.415, 20.589], [1.447, 5.188, 20.589], [4.92, 10.099, 20.589], [2.605, 8.871, 20.589], [0.29, 7.643, 20.589], [3.762, 12.554, 20.589], [1.447, 11.327, 20.589]]}, "run_times": ["search of a film's placings with PET-MAD (112 atoms): 121 s on 16 vCPUs (AMD EPYC).", "r²SCAN+rVV10 relaxation of a slab, 5 runs (40 to 112 atoms): 38 to 440 s each on 16 vCPUs (AMD EPYC, Intel Xeon)."]}